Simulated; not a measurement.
{"material": "amorphous SiO₂/largely crystalline HfO₂ with an oxide layer of 50% Ga and 50% In", "family": "dipole layers between amorphous silica and largely crystalline hafnia", "design": {"dopant": "Ga", "codopant": "In", "share": 50}, "added_cations_1e14_per_cm2": {"Ga": 3.63, "In": 3.63}, "method": "Learned potentials made this structure. NEP89 quenched the two films, and PET-MAD relaxed them, and then, with every mass set to 25 u, melted the middle of the stack at 5000 K, held it at 3200 K for 4.5 ps, cooled it to 1400 K in 9 ps and then to 100 K, and relaxed it. r²SCAN at 500 eV (PAW, Γ point, dipole correction) then relaxed it for up to 12 steps, towards 0.12 eV/Å. Atoms tagged 0 stayed where the potentials put them, and those tagged 2 moved as one body. The undoped stacks' and crystalline oxides' values were calculated beforehand in the DFT code, with the same PAW files. A threshold shift is the vacuum step of a blank, which is the same stack with a layer of HfO₂, less this stack's.", "check_against_measurements": "This method missed its check: for six elements, differences between mean shifts were 0.32 V off, where 0.25 was allowed and predicting no change gives 0.44. That supports a large change's direction, and not its size. The other quantities are unchecked. No measured shift was compared for Ga. No measured shift was compared for In.", "limits": "There is no silicon channel, gate metal or fixed charge, and the layer was put at the interface by hand. The potentials have no explicit long-range electrostatics. PET-MAD's energies favour large dipoles more than r²SCAN's do, so it probably exaggerates differences between layers. The slab's free faces can set its gap. The melt's height is fixed by an assumed volume for each oxide, which the added thickness mostly repeats.", "note": "This is one small glass. Its step scatters from glass to glass by 0.6 to 1.2 V, depending on the layer, so only the mean of many is a prediction. A state's shares are as the DFT code divides it among the atoms, and another division would give other shares.", "zero_of_the_shifts": "The blank only adds HfO₂ to HfO₂, which should shift nothing, yet its vacuum step lies 0.26 ± 0.05 V from that of the stack with no layer, for an unknown cause. So the zero of these shifts is unsure by about that much, and those from the blank were mostly more negative than the measured ones. This layer's mean shift is negative from the blank and positive from the stack with no layer, so the calculation doesn't show which way it moves a threshold.", "threshold_shift_of_all_cells_V": {"mean": -0.091, "standard_error": 0.069, "cells": 128, "mean_from_the_stack_with_no_layer": 0.173}, "r2SCAN": {"vacuum_step_hafnia_less_silica_eV": -1.776, "slab_gap_eV": 3.101, "highest_filled_state_shares": {"O": 0.94, "Si": 0.01, "Hf": 0.01, "Ga": 0.0, "In": 0.04}, "lowest_empty_state_shares": {"O": 0.56, "Si": 0.03, "Hf": 0.05, "Ga": 0.06, "In": 0.3}, "threshold_shift_V": 0.154, "largest_force_left_eV_per_angstrom": 0.104, "dopants": {"Ga": {"effective_coordination_number": 4.14, "oxygen_bond_angstrom": 1.858, "share_of_its_oxygens_on_Si": 0.56, "share_of_its_oxygens_on_Hf": 0.38}, "In": {"effective_coordination_number": 3.88, "oxygen_bond_angstrom": 2.071, "share_of_its_oxygens_on_Si": 0.4, "share_of_its_oxygens_on_Hf": 0.6}}, "Si_O_Si_bridges": 42, "oxygens_on_one_Si": 12, "O_O_bonds": 0}, "structure_from_the_learned_potentials": {"cell_angstrom": [10.5, 10.5, 29.0], "elements": "O Si O Si O O O Si Si Si Si O O O O O O O Si O O O O O O O O Si Si O O O Si Si Si Si O O O O O Si O Si Si O O Si O O O Si Si Si O O Si O O O O O O O O O O Si Si O O Si O O O O Hf O Hf O Hf O O O O O O O Hf O O O O Hf O Hf Hf Hf Hf Hf O O O O O O O O Hf Hf O O O O O O O O Hf Hf O O Hf O Hf O O Hf O Hf O Hf O O Hf O Hf O Hf Hf O Hf O O O O O O O O Ga In O Ga Ga In O O In Ga O In O O", "tags": "11100011011101111000110011011101001011001111000111100000000100000100000112211211111112122112122122112222121111211122211212222222211211212212112211111111111111111111", "positions_angstrom": [[6.928, 5.694, 9.857], [2.562, 3.208, 14.439], [6.216, 2.586, 9.686], [8.991, 2.382, 6.485], [5.299, 9.043, 7.384], [9.316, 6.219, 5.399], [2.157, 0.422, 13.27], [7.79, 0.667, 11.684], [4.609, 7.704, 7.967], [1.949, 4.454, 11.695], [5.349, 2.075, 10.997], [1.806, 0.232, 10.606], [9.418, 9.768, 7.746], [8.123, 1.727, 12.879], [5.599, 3.186, 12.128], [3.139, 8.85, 11.795], [4.349, 5.177, 9.678], [3.86, 3.095, 8.272], [1.38, 1.75, 6.844], [6.755, 5.609, 5.391], [2.769, 5.786, 11.944], [4.9, 7.625, 9.563], [10.026, 8.776, 5.398], [5.055, 3.831, 6.132], [2.306, 3.273, 12.804], [8.417, 1.228, 10.267], [8.08, 2.36, 7.839], [3.219, 6.021, 15.273], [9.542, 5.545, 11.587], [9.347, 7.138, 11.979], [10.437, 7.407, 7.597], [6.149, 0.686, 11.487], [5.292, 5.45, 6.065], [2.692, 6.386, 6.416], [2.778, 1.038, 9.603], [8.342, 5.941, 9.025], [3.361, 7.307, 14.247], [9.53, 5.431, 9.958], [0.071, 2.704, 6.757], [8.96, 0.892, 5.78], [2.092, 4.102, 10.062], [1.968, 9.927, 12.025], [8.228, 4.876, 12.29], [9.724, 8.696, 11.595], [9.948, 10.167, 6.248], [8.339, 5.241, 7.584], [8.464, 3.611, 5.566], [7.382, 1.638, 9.083], [8.441, 9.672, 11.909], [0.529, 9.175, 12.391], [6.731, 4.402, 14.327], [4.161, 2.634, 6.75], [5.199, 0.071, 7.899], [8.218, 5.172, 5.965], [0.951, 0.298, 6.246], [2.693, 2.35, 6.078], [10.4, 7.28, 5.966], [2.547, 5.174, 7.509], [3.906, 0.121, 8.877], [10.204, 8.711, 10.037], [8.208, 7.57, 8.865], [5.4, 6.366, 7.432], [3.919, 6.022, 5.382], [6.625, 0.3, 8.607], [1.715, 1.569, 8.407], [3.776, 1.89, 10.63], [4.995, 1.237, 6.773], [9.597, 8.398, 8.596], [3.162, 4.442, 8.837], [3.12, 7.67, 7.31], [1.366, 6.71, 5.564], [5.447, 6.225, 10.232], [7.938, 7.408, 14.681], [1.814, 9.724, 23.614], [1.815, 6.226, 23.618], [2.896, 6.041, 19.631], [1.148, 2.853, 18.043], [1.813, 2.723, 23.615], [6.521, 9.708, 18.263], [10.027, 8.292, 17.66], [4.074, 0.952, 19.541], [5.317, 6.249, 19.749], [2.795, 2.476, 19.242], [8.125, 6.26, 19.97], [5.366, 2.718, 19.931], [4.219, 4.476, 21.605], [6.98, 9.786, 16.282], [9.469, 4.481, 21.604], [2.965, 7.974, 23.19], [5.282, 9.683, 19.989], [9.785, 9.895, 15.263], [9.473, 7.973, 21.605], [5.172, 0.87, 17.865], [2.962, 0.974, 23.187], [6.74, 0.976, 21.801], [1.444, 6.07, 18.196], [0.379, 9.724, 22.085], [5.63, 6.225, 22.089], [3.788, 8.002, 19.496], [9.129, 7.98, 19.519], [9.466, 0.98, 21.602], [1.494, 4.476, 21.8], [9.506, 9.728, 23.553], [9.504, 2.728, 23.554], [5.119, 4.081, 17.73], [9.507, 6.225, 23.56], [1.512, 2.382, 15.447], [0.019, 9.716, 19.95], [1.09, 9.664, 18.133], [9.193, 4.53, 19.51], [6.744, 4.477, 21.799], [10.461, 4.497, 17.873], [0.17, 2.809, 19.868], [0.143, 1.038, 17.955], [4.216, 0.975, 21.604], [7.066, 6.225, 23.618], [4.256, 9.726, 23.562], [8.022, 9.662, 19.717], [3.96, 4.326, 19.302], [8.211, 0.976, 23.186], [7.614, 4.62, 18.091], [4.256, 6.223, 23.558], [8.216, 7.975, 23.189], [1.499, 7.975, 21.799], [2.962, 4.473, 23.189], [7.063, 2.727, 23.616], [6.746, 7.974, 21.8], [5.626, 2.727, 22.088], [7.065, 9.724, 23.615], [9.184, 0.978, 19.5], [2.059, 9.942, 16.417], [5.627, 9.724, 22.089], [4.756, 8.423, 17.788], [1.964, 7.957, 18.63], [0.376, 2.726, 22.086], [0.116, 6.259, 19.838], [8.214, 4.476, 23.188], [1.49, 0.975, 21.798], [8.556, 8.639, 16.017], [0.378, 6.226, 22.089], [2.489, 4.393, 17.803], [6.668, 2.75, 18.244], [4.221, 7.981, 21.607], [4.253, 2.725, 23.557], [7.501, 7.785, 17.964], [4.762, 5.68, 15.56], [5.422, 6.608, 11.885], [8.155, 2.771, 19.743], [7.711, 0.967, 18.126], [6.532, 2.543, 16.164], [5.412, 3.97, 15.634], [3.675, 8.697, 15.953], [0.371, 4.785, 12.024], [7.244, 3.326, 12.92], [6.783, 6.183, 18.654], [6.933, 6.248, 13.425], [2.746, 10.037, 19.356], [4.634, 9.919, 14.694], [5.522, 0.901, 15.578], [3.62, 7.27, 12.416], [2.483, 6.807, 16.499], [0.967, 0.416, 14.872], [2.314, 4.78, 14.844], [4.091, 2.796, 14.912]]}, "structure_after_r2SCAN": {"cell_angstrom": [10.5, 10.5, 29.0], "elements": "O Si O Si O O O Si Si Si Si O O O O O O O Si O O O O O O O O Si Si O O O Si Si Si Si O O O O O Si O Si Si O O Si O O O Si Si Si O O Si O O O O O O O O O O Si Si O O Si O O O O Hf O Hf O Hf O O O O O O O Hf O O O O Hf O Hf Hf Hf Hf Hf O O O O O O O O Hf Hf O O O O O O O O Hf Hf O O Hf O Hf O O Hf O Hf O Hf O O Hf O Hf O Hf Hf O Hf O O O O O O O O Ga In O Ga Ga In O O In Ga O In O O", "tags": "11100011011101111000110011011101001011001111000111100000000100000100000112211211111112122112122122112222121111211122211212222222211211212212112211111111111111111111", "positions_angstrom": [[6.934, 5.676, 9.844], [2.574, 3.389, 14.36], [6.219, 2.586, 9.688], [8.991, 2.382, 6.485], [5.299, 9.043, 7.384], [9.316, 6.219, 5.399], [2.199, 0.5, 13.195], [7.824, 0.696, 11.68], [4.609, 7.704, 7.967], [1.948, 4.538, 11.639], [5.364, 2.07, 11.003], [1.762, 0.301, 10.574], [9.418, 9.768, 7.746], [8.134, 1.76, 12.88], [5.617, 3.175, 12.142], [3.188, 8.966, 11.647], [4.363, 5.151, 9.669], [3.86, 3.095, 8.272], [1.38, 1.75, 6.844], [6.755, 5.609, 5.391], [2.743, 5.895, 11.815], [4.889, 7.613, 9.558], [10.026, 8.776, 5.398], [5.055, 3.831, 6.132], [2.33, 3.364, 12.737], [8.432, 1.26, 10.262], [8.08, 2.36, 7.839], [3.227, 6.216, 15.081], [9.563, 5.587, 11.558], [9.376, 7.175, 11.953], [10.437, 7.407, 7.597], [6.183, 0.688, 11.483], [5.292, 5.45, 6.065], [2.692, 6.386, 6.416], [2.785, 1.057, 9.59], [8.342, 5.941, 9.025], [3.353, 7.485, 14.045], [9.559, 5.461, 9.933], [0.071, 2.704, 6.757], [8.96, 0.892, 5.78], [2.074, 4.12, 10.033], [1.995, 9.99, 11.966], [8.246, 4.909, 12.224], [9.773, 8.728, 11.579], [9.948, 10.167, 6.248], [8.339, 5.241, 7.584], [8.464, 3.611, 5.566], [7.384, 1.638, 9.08], [8.501, 9.712, 11.896], [0.595, 9.187, 12.361], [6.751, 4.529, 14.231], [4.161, 2.634, 6.75], [5.199, 0.071, 7.899], [8.218, 5.172, 5.965], [0.951, 0.298, 6.246], [2.693, 2.35, 6.078], [10.4, 7.28, 5.966], [2.547, 5.174, 7.509], [3.906, 0.121, 8.877], [10.233, 8.719, 10.02], [8.208, 7.57, 8.865], [5.4, 6.366, 7.432], [3.919, 6.022, 5.382], [6.625, 0.3, 8.607], [1.715, 1.569, 8.407], [3.793, 1.888, 10.628], [4.995, 1.237, 6.773], [9.597, 8.398, 8.596], [3.162, 4.442, 8.837], [3.12, 7.67, 7.31], [1.366, 6.71, 5.564], [5.455, 6.207, 10.195], [7.988, 7.516, 14.498], [1.84, 9.894, 23.331], [1.841, 6.397, 23.335], [2.93, 6.198, 19.363], [1.194, 3.026, 17.708], [1.838, 2.894, 23.331], [6.549, 9.877, 18.006], [10.077, 8.415, 17.403], [4.093, 1.123, 19.261], [5.356, 6.426, 19.472], [2.827, 2.641, 18.932], [8.146, 6.411, 19.704], [5.392, 2.885, 19.657], [4.245, 4.647, 21.322], [7.025, 9.936, 16.034], [9.495, 4.652, 21.32], [2.991, 8.145, 22.907], [5.305, 9.852, 19.716], [9.786, 10.064, 15.049], [9.498, 8.144, 21.322], [5.204, 1.03, 17.6], [2.987, 1.145, 22.904], [6.766, 1.147, 21.518], [1.466, 6.249, 17.942], [0.405, 9.895, 21.802], [5.656, 6.396, 21.806], [3.821, 8.169, 19.22], [9.145, 8.132, 19.254], [9.492, 1.151, 21.319], [1.52, 4.647, 21.517], [9.531, 9.899, 23.27], [9.529, 2.899, 23.271], [5.17, 4.262, 17.473], [9.533, 6.396, 23.277], [1.5, 2.585, 15.381], [0.038, 9.887, 19.679], [1.123, 9.816, 17.888], [9.234, 4.684, 19.229], [6.77, 4.648, 21.516], [10.499, 4.668, 17.593], [0.199, 2.976, 19.58], [0.178, 1.197, 17.682], [4.241, 1.146, 21.321], [7.092, 6.396, 23.334], [4.282, 9.897, 23.279], [8.05, 9.816, 19.448], [3.974, 4.491, 19.028], [8.237, 1.147, 22.903], [7.657, 4.775, 17.816], [4.282, 6.394, 23.275], [8.241, 8.146, 22.906], [1.525, 8.146, 21.515], [2.988, 4.644, 22.905], [7.089, 2.898, 23.332], [6.772, 8.145, 21.517], [5.652, 2.898, 21.805], [7.091, 9.895, 23.332], [9.234, 1.147, 19.221], [2.111, 10.139, 16.195], [5.653, 9.895, 21.806], [4.772, 8.599, 17.512], [1.981, 8.125, 18.436], [0.402, 2.897, 21.802], [0.137, 6.422, 19.579], [8.239, 4.647, 22.905], [1.516, 1.146, 21.515], [8.593, 8.774, 15.798], [0.404, 6.397, 21.806], [2.527, 4.576, 17.525], [6.712, 2.897, 17.992], [4.247, 8.152, 21.324], [4.279, 2.896, 23.274], [7.523, 7.946, 17.711], [4.77, 5.864, 15.342], [5.425, 6.625, 11.825], [8.187, 2.937, 19.477], [7.753, 1.126, 17.873], [6.584, 2.674, 15.935], [5.412, 4.138, 15.492], [3.712, 8.916, 15.674], [0.386, 4.843, 12.023], [7.278, 3.381, 12.891], [6.818, 6.331, 18.376], [6.955, 6.333, 13.304], [2.762, 10.223, 19.089], [4.714, 10.081, 14.398], [5.618, 1.042, 15.294], [3.648, 7.369, 12.232], [2.482, 7.018, 16.285], [0.941, 0.616, 14.727], [2.31, 4.968, 14.687], [4.072, 2.957, 14.845]]}, "run_times": ["melt and quench of 2 cells with the learned potential PET-MAD, 64 runs (164 atoms): 2,065 to 4,685 s each on 4 vCPUs (AMD EPYC, Intel Xeon).", "r²SCAN relaxation, 128 runs (164 atoms): 97 to 764 s each on 16 vCPUs (AMD EPYC, Intel Xeon).", "HSE06 single point, 4 runs (164 atoms): 404 to 773 s each on 16 vCPUs (AMD EPYC, Intel Xeon)."]}